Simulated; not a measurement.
{"formula": "Sr3Hf2TiO9", "space_group": "P-3m1", "property": "large polarons", "method": {"name": "r²SCAN, by Fröhlich's model and Feynman's solution of it, from the band masses, the Born charges and the vibrations at Γ", "program": "dft", "known_error": "In our tests on six simple semiconductors and halides, the electrons' coupling lay within 20% of the value that follows from measurements in five (listed by Devreese, arXiv:cond-mat/0004497) and was half of it in CuCl (whose measured phonon we took from memory), and holes, edges of d or f bands and compounds of Pb, Bi or Po weren't tested."}, "notes": ["The values leave out spin–orbit coupling.", "The remaining notes are on the crystal's structure and ground state.", "In a wide-gap oxide of Ti, V, Nb, Ta, Mo or W, the gap in r²SCAN is typically 0 to 15% below the measured edge of absorption, by our tests."], "values": {"electron_frohlich_coupling": null, "electron_polaron_binding_meV": null, "electron_polaron_mass_m_e": null, "hole_frohlich_coupling": null, "hole_polaron_binding_meV": null, "hole_polaron_mass_m_e": null, "mean_longitudinal_polar_phonon_meV": null}, "structure": {"cell": {"a": 5.72, "c": 7.015}, "sites": [["Sr", "1a", 0, 0, 0], ["Sr", "2d", "1/3", "2/3", 0.3375], ["Hf", "2d", "1/3", "2/3", 0.8277], ["Ti", "1b", 0, 0, 0.5], ["O", "3e", 0.5, 0, 0], ["O", "6i", 0.162, 0.838, 0.66]], "relaxed_in": "r²SCAN", "starting_structure": "a calculated one from the Alexandria database"}, "ground_state": {"method": "r²SCAN", "program": "dft", "energy_above_hull_meV_per_atom": 31, "magnetic_order": "none"}, "notes_on_the_results": {"notes": ["A vibration at Γ is imaginary, at 87i cm⁻¹, so the crystal would distort. That vibration's kinetic energy is 100% O. The model can't be solved with that vibration. ε∞, which doesn't depend on the vibrations, is 4.49."]}, "run_times": {"this_property": ["r²SCAN DFPT Γ-point phonons, permittivity and Born charges with their ground state (15 atoms, 4×4×4 k-mesh, further k-points of its own for the field's response): 49 s on 16 vCPUs (AMD EPYC).", "r²SCAN single point with band energies, 2 runs (15 atoms, 4×4×4 k-mesh, bands at 56 k-points): 14 to 18 s each on 4 vCPUs (AMD EPYC).", "Together these used 15 vCPU-minutes."]}}